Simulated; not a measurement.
{"formula": "Am2PoO2", "space_group": "I4/mmm", "property": "magnetic ground state among collinear orders", "method": {"name": "r²SCAN", "program": "dft", "known_error": "On compounds of Ce, Yb and the actinides in our tests, it told rightly whether a magnet has a net moment or is an antiferromagnet in 29 of 41, and gave moments to 30 of 43 that have no magnetic order."}, "notes": ["The moments are spins alone, and a site's is that within a sphere whose radius is about 0.4 of its atom's shortest bond.", "The values with spin–orbit coupling rest on a further run, with no atom moved and the spins started along c. All the others leave it out.", "The polarisation is averaged over about 0.1 eV.", "Nearly all the compounds of Am and Po from which the hull is built are copies of like elements' compounds, so a missing competing phase is likelier than usual.", "A partly filled 5f shell has several states in r²SCAN, and a calculation can end in one that is up to 0.1 eV per atom above the lowest, with another gap and another ranking of the magnetic orders. In our tests, r²SCAN's volumes for metals with moments on americium ran from 4 to 15% too large. In our tests against measurement, r²SCAN bound trivalent americium too weakly, by about 0.8 eV for each Am atom, and tetravalent by 0.4. So it can make americium divalent where it really isn't.", "The moments on americium are the spins alone, without the orbital moment. In trivalent americium, the usual kind, the orbital moment cancels the spin, so americium may really have no moment.", "The fillings of the 5f orbitals in these states weren't compared, so some of the difference between them may not be a coupling of the spins.", "Without a U, r²SCAN can turn an insulating oxide or halide with moments into a metal.", "r²SCAN can give a metal moments that are too large, or that the real one lacks, and can choose the wrong order."], "caution": "Some of these results are doubtful; see the notes after them.", "values": {"magnetic_order": "ferromagnetic", "kind_of_order_is_decided_in_this_method": true, "net_moment_μB_per_formula_unit": 12.0, "magnetisation_T": 1.3, "site_moments_μB": {"Am": 5.5, "Po": -0.26, "O": -0.09}, "spin_polarisation_at_fermi_level_percent": 100, "whole_band_gap_of_the_insulating_spin_eV": 2.54, "with_spin_orbit": {"sizes_of_spin_moments_μB": {"Am": 5.33, "Po": 0.18}, "net_spin_moment_μB_per_formula_unit": 11.82}, "without_it_on_the_same_k_points": {"sizes_of_spin_moments_μB": {"Am": 5.5, "Po": 0.26}, "net_spin_moment_μB_per_formula_unit": 12.0}, "list_of_orders": [{"order": "parallel spins", "energy_meV_per_magnetic_atom": 0}, {"order": "spins opposed in all of the Am–Am pairs at 3.68 Å and none at 4.32 Å", "energy_meV_per_magnetic_atom": 36}, {"order": "spins opposed in none of the Am–Am pairs at 3.68 Å and all at 4.32 Å", "energy_meV_per_magnetic_atom": 42}, {"order": "spins opposed in 1/4 of the Am–Am pairs at 3.68 Å and half at 4.32 Å", "energy_meV_per_magnetic_atom": 45}]}, "structure": {"cell": {"a": 4.01, "c": 13.328}, "sites": [["Am", "4e", 0, 0, 0.3381], ["Po", "2a", 0, 0, 0], ["O", "4d", 0, 0.5, 0.25]], "relaxed_in": "r²SCAN", "starting_structure": "a guess, made by putting other elements into another crystal's structure, with its cell estimated from like compounds, by learned potentials and a fit to DFT's volumes"}, "ground_state": {"method": "r²SCAN", "program": "dft", "energy_above_hull_meV_per_atom": 0}, "notes_on_the_results": {"notes": ["By their coarse meshes of k-points, the list's energies can be several meV off.", "This is the lowest state found from nine collinear starts. The list's distances and energies, per Am, are from rougher runs with fewer k-points, on the structure relaxed from parallel spins. With the two compared states relaxed and with the full k-points, the best other state lies 35 meV per Am higher. The list leaves out further states, from +64 up.", "It is a half-metal, with its gap in the minority spin. DFT can miss strong correlation in the 5f bands of americium, so the real states at the Fermi level may be quite different.", "Spin–orbit coupling takes the ground state's density of states at the Fermi level from 0.61 to 1.01 per eV per atom. So large a change may come from a sharp peak, and is then unreliable."]}}